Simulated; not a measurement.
{"series": "Selective deposition: a molecule's loss from a layer of Si(nBu)(OH)₃ [butyltrihydroxysilane] on each surface, by heat", "what_changes": "the surface", "about": "These values are gathered from the members' own records, and the series may have further members that aren't given here. A pair of members is compared in the methods that have both. The methods disagree on it if two put it in opposite orders, each by more than any stated margin, and it's otherwise too close to tell if one is within that margin. Signs are counted likewise. A percentage is null where the mean size is within the margin. Agreement between methods doesn't show that they're right.", "quantities": [{"quantity": "the energy of the fastest reaction's top, from the reactants, in eV", "methods_and_checks": ["Each member is the first loss from one small, full layer, of a molecule from its better-held half (or of the nearest pairs, for a disulfide). A molecule's going back as it came is left out of the losses by heat. Which sorts were searched depends on what lies near those molecules, such as a proton of the face's, so a difference between members may be their packings' doing. A lower path, or another reaction altogether, may exist. Plane-wave PAW DFT on slabs in the DFT code. Learned potentials proposed the structures, r²SCAN+rVV10 converged them, and any other method is a single point on those. Energies have no zero-point terms. The fastest of the searched reactions is taken for each member, by transition-state theory at 250 °C and 10 Pa, so its sort can change along the series. No rate can exceed the gas's collisions with a site. A star marks what is bound to the surface, and an amorphous face is one small patch, whose sites may not be typical. A product can fall back until its by-product leaves, or until a further step uses it up, which is assumed to take a second. An H atom that splits off an arriving molecule on a metal is assumed not to return. This method's transition states missed our check against measurements: r²SCAN+rVV10 put 18 of 19, mostly of small molecules on silicon and metals, lower against the gas than experiments do, and was off by 0.38 eV on average (76% of their mean size, or 3.7 decades in a rate at 250 °C), and rev-vdW-DF2 by 0.30 eV (59%). A second check judged r²SCAN+rVV10's mean errors by pass marks that we fixed beforehand. Its measurements are mostly of small molecules, and its desorptions mostly of weakly bound ones, near 200 K. The 55 free-energy barriers to desorption from metals were 22% off, mostly too high, which passes, but is no better than guessing one value for all (rev-vdW-DF2 was 30% off, mostly too low, and misses). Without Au and Ag r²SCAN+rVV10's error is 32%, which would miss. The 31 on bare oxides and graphite were 18% off, which passes (rev-vdW-DF2 was 29% off, and misses). The 20 prefactors of desorption were 1.5 decades off, mostly too high, which only just passes, but is no better than guessing one value for all. The 16 free-energy barriers to a first reaction on metals were 26% off, mostly too low, which misses (rev-vdW-DF2 was 26% off, mostly too low, and misses). The 14 free-energy barriers to a layer's decomposition on metals were 51% off, mostly too high, which misses, and is no better than guessing one value for all (rev-vdW-DF2 was 50% off, and misses). The worst was four times too high, in a perfect layer that left its fragments no free site, and 3 more layers gave no value. The 10 chances that a precursor reacts at a collision were 4.2 decades off, too high in 8, which misses, and is no better than guessing one value for all (rev-vdW-DF2 was 4.0 decades off, too high in 8, and misses). About half of those references are our estimates from the dose that saturates a face, whereas the calculation is for its best site. The 12 chances that H₂ or CH₄ reacts at a collision with a metal were 1.6 decades off, too high in 12, which passes (rev-vdW-DF2 was 1.0 decades off, too high in 10, and passes). The 43 full layers' densities were 27% off, which misses. On metals the outcome was right for 42 of 43 molecules that react on heating, and 18 of 27 that leave whole, which misses. Another 5 of its slowest cases hadn't ended. No rate was checked for a precursor of Mo, Ru or Hf, on a native oxide, or for any precursor on a layer. These are calculated steps on ideal slabs, and no forecast of whether or where a film grows, even where the methods agree. A rule that we built on such steps called 22 of 50 published cases of selective deposition rightly (44%), where always saying “no selectivity” gets 25."], "members": [{"member": "amorphous Al₂O₃ with 7.2 OH per nm²", "note": "C₄H₁₁O₂Si* + H* → C₄H₁₀ + H₂O₂Si*. Another reaction is quicker, but mostly turns back (C₄H₁₁O₃Si* + H* → Si(nBu)(OH)₃).", "r²SCAN+rVV10": 2.53, "rev-vdW-DF2": 2.4, "optB88-vdW": 2.39, "HSE06-D3(BJ)": 2.67, "ωB97M-V": 2.6}, {"member": "amorphous HfO₂ with 6.7 OH per nm²", "note": "C₄H₁₁O₃Si* + H* → Si(nBu)(OH)₃. In r²SCAN+rVV10 its products lie 1.70 eV above that top, which can matter more to its rate. The layer is crowded, in that its weakest molecule gains 1.0 eV less than a lone one in r²SCAN+rVV10. Any one molecule's loss can relieve that, so a fast loss may only thin the layer.", "rev-vdW-DF2": 0.77, "optB88-vdW": 0.81, "HSE06-D3(BJ)": 0.87, "ωB97M-V": 0.96}, {"member": "amorphous SiO₂ with 4.1 OH per nm²", "note": "C₄H₁₁O₃Si* + H* → Si(nBu)(OH)₃. A stretch of its way has no located saddle, and a higher one may lie there. One of its bonds parts where no saddle was located, so its saddle is that of another stage. In r²SCAN+rVV10 its products lie 1.21 eV above that top, which can matter more to its rate.", "r²SCAN+rVV10": 1.84, "rev-vdW-DF2": 1.64, "optB88-vdW": 1.65, "HSE06-D3(BJ)": 1.88, "ωB97M-V": 1.78}, {"member": "amorphous Si₃N₄ with 4.3 NH₂ and 4.3 NH per nm²", "note": "C₄H₁₁O₃Si* + H* → C₄H₁₀ + H₂O₃Si*.", "r²SCAN+rVV10": 3.05, "rev-vdW-DF2": 3.06, "optB88-vdW": 3.15, "HSE06-D3(BJ)": 3.16, "ωB97M-V": 3.21}, {"member": "bare Cu(111)", "note": "C₄H₁₁O₃Si* → C₄H₉* + H₂O₃Si*. Its cell is the wider one. In C₄H₁₁O₃Si* → C₄H₉* + H₂O₃Si* nothing was followed to the gas. Its products lie where the path ended, which may be far above their lowest places. So the molecule may decompose nearly as fast as it crosses that top. ", "r²SCAN+rVV10": 2.95, "rev-vdW-DF2": 2.89, "optB88-vdW": 2.92}, {"member": "bare Ru(0001)", "note": "2 SiC₄H₁₁O₃* → SiC₄H₁₂O₃* + C₄H₉ + SiHO₃*. Its cell is the wider one. In 2 SiC₄H₁₁O₃* → SiC₄H₁₂O₃* + C₄H₉ + SiHO₃* nothing was followed to the gas. Its products lie where the path ended, which may be far above their lowest places. So the molecule may decompose nearly as fast as it crosses that top. ", "r²SCAN+rVV10": 2.64, "rev-vdW-DF2": 2.56, "optB88-vdW": 2.63}, {"member": "bare TiN(100)", "note": "2 SiC₄H₁₁O₃* → SiC₄H₁₂O₃* + C₄H₁₀ + SiO₃*. Bonds other than its own changed too, and the energies include that. Its cell is the wider one. In 2 SiC₄H₁₁O₃* → SiC₄H₁₂O₃* + C₄H₁₀ + SiO₃* nothing was followed to the gas. Its products lie where the path ended, which may be far above their lowest places. So the molecule may decompose nearly as fast as it crosses that top.", "r²SCAN+rVV10": 1.79, "rev-vdW-DF2": 1.69, "optB88-vdW": 1.72}, {"member": "bare W(110)", "note": "2 SiC₄H₁₁O₃* → SiC₄H₁₀O₃* + C₄H₁₀ + SiH₂O₃*. Bonds other than its own changed too, and the energies include that. Its cell is the wider one. In 2 SiC₄H₁₁O₃* → SiC₄H₁₀O₃* + C₄H₁₀ + SiH₂O₃* nothing was followed to the gas. Its products lie where the path ended, which may be far above their lowest places. So the molecule may decompose nearly as fast as it crosses that top.", "r²SCAN+rVV10": 2.34, "rev-vdW-DF2": 2.23, "optB88-vdW": 2.38}, {"member": "methylated amorphous SiO₂ (a model of SiOCH), with 2.8 Si–CH₃ and 1.4 OH per nm²", "note": "C₄H₁₁O₃Si* + H* → C₄H₁₀ + H₂O₃Si*.", "r²SCAN+rVV10": 2.52, "rev-vdW-DF2": 2.54, "optB88-vdW": 2.61, "HSE06-D3(BJ)": 2.68, "ωB97M-V": 2.66}]}, {"quantity": "the fastest reaction's effective free-energy barrier G at 250 °C, in eV, such that its rate for a site is (kT/h) exp(−G/kT)", "methods_and_checks": ["Each member is the first loss from one small, full layer, of a molecule from its better-held half (or of the nearest pairs, for a disulfide). A molecule's going back as it came is left out of the losses by heat. Which sorts were searched depends on what lies near those molecules, such as a proton of the face's, so a difference between members may be their packings' doing. A lower path, or another reaction altogether, may exist. Plane-wave PAW DFT on slabs in the DFT code. Learned potentials proposed the structures, r²SCAN+rVV10 converged them, and any other method is a single point on those. Energies have no zero-point terms. The fastest of the searched reactions is taken for each member, by transition-state theory at 250 °C and 10 Pa, so its sort can change along the series. No rate can exceed the gas's collisions with a site. A star marks what is bound to the surface, and an amorphous face is one small patch, whose sites may not be typical. A product can fall back until its by-product leaves, or until a further step uses it up, which is assumed to take a second. An H atom that splits off an arriving molecule on a metal is assumed not to return. This method's transition states missed our check against measurements: r²SCAN+rVV10 put 18 of 19, mostly of small molecules on silicon and metals, lower against the gas than experiments do, and was off by 0.38 eV on average (76% of their mean size, or 3.7 decades in a rate at 250 °C), and rev-vdW-DF2 by 0.30 eV (59%). A second check judged r²SCAN+rVV10's mean errors by pass marks that we fixed beforehand. Its measurements are mostly of small molecules, and its desorptions mostly of weakly bound ones, near 200 K. The 55 free-energy barriers to desorption from metals were 22% off, mostly too high, which passes, but is no better than guessing one value for all (rev-vdW-DF2 was 30% off, mostly too low, and misses). Without Au and Ag r²SCAN+rVV10's error is 32%, which would miss. The 31 on bare oxides and graphite were 18% off, which passes (rev-vdW-DF2 was 29% off, and misses). The 20 prefactors of desorption were 1.5 decades off, mostly too high, which only just passes, but is no better than guessing one value for all. The 16 free-energy barriers to a first reaction on metals were 26% off, mostly too low, which misses (rev-vdW-DF2 was 26% off, mostly too low, and misses). The 14 free-energy barriers to a layer's decomposition on metals were 51% off, mostly too high, which misses, and is no better than guessing one value for all (rev-vdW-DF2 was 50% off, and misses). The worst was four times too high, in a perfect layer that left its fragments no free site, and 3 more layers gave no value. The 10 chances that a precursor reacts at a collision were 4.2 decades off, too high in 8, which misses, and is no better than guessing one value for all (rev-vdW-DF2 was 4.0 decades off, too high in 8, and misses). About half of those references are our estimates from the dose that saturates a face, whereas the calculation is for its best site. The 12 chances that H₂ or CH₄ reacts at a collision with a metal were 1.6 decades off, too high in 12, which passes (rev-vdW-DF2 was 1.0 decades off, too high in 10, and passes). The 43 full layers' densities were 27% off, which misses. On metals the outcome was right for 42 of 43 molecules that react on heating, and 18 of 27 that leave whole, which misses. Another 5 of its slowest cases hadn't ended. No rate was checked for a precursor of Mo, Ru or Hf, on a native oxide, or for any precursor on a layer. These are calculated steps on ideal slabs, and no forecast of whether or where a film grows, even where the methods agree. A rule that we built on such steps called 22 of 50 published cases of selective deposition rightly (44%), where always saying “no selectivity” gets 25."], "members": [{"member": "amorphous Al₂O₃ with 7.2 OH per nm²", "note": "C₄H₁₁O₂Si* + H* → C₄H₁₀ + H₂O₂Si*. Another reaction is quicker, but mostly turns back (C₄H₁₁O₃Si* + H* → Si(nBu)(OH)₃). In r²SCAN+rVV10 that rate is 10^-10.8 s⁻¹.", "r²SCAN+rVV10": 2.47, "rev-vdW-DF2": 2.35, "optB88-vdW": 2.34, "HSE06-D3(BJ)": 2.62, "ωB97M-V": 2.54}, {"member": "amorphous HfO₂ with 6.7 OH per nm²", "note": "C₄H₁₁O₃Si* + H* → Si(nBu)(OH)₃. In r²SCAN+rVV10 its products lie 1.70 eV above that top, which can matter more to its rate. In r²SCAN+rVV10 that rate is 10^-2.0 s⁻¹. The layer is crowded, in that its weakest molecule gains 1.0 eV less than a lone one in r²SCAN+rVV10. Any one molecule's loss can relieve that, so a fast loss may only thin the layer.", "r²SCAN+rVV10": 1.57, "rev-vdW-DF2": 1.17, "optB88-vdW": 1.54, "HSE06-D3(BJ)": 1.48, "ωB97M-V": 1.73}, {"member": "amorphous SiO₂ with 4.1 OH per nm²", "note": "C₄H₁₁O₃Si* + H* → Si(nBu)(OH)₃. A stretch of its way has no located saddle, and a higher one may lie there. One of its bonds parts where no saddle was located, so its saddle is that of another stage. In r²SCAN+rVV10 its products lie 1.21 eV above that top, which can matter more to its rate. In r²SCAN+rVV10 that rate is 10^-7.5 s⁻¹.", "r²SCAN+rVV10": 2.13, "rev-vdW-DF2": 1.84, "optB88-vdW": 2.18, "HSE06-D3(BJ)": 2.21, "ωB97M-V": 2.1}, {"member": "amorphous Si₃N₄ with 4.3 NH₂ and 4.3 NH per nm²", "note": "C₄H₁₁O₃Si* + H* → C₄H₁₀ + H₂O₃Si*. In r²SCAN+rVV10 that rate is 10^-15.9 s⁻¹.", "r²SCAN+rVV10": 3.01, "rev-vdW-DF2": 3.02, "optB88-vdW": 3.1, "HSE06-D3(BJ)": 3.11, "ωB97M-V": 3.17}, {"member": "bare Cu(111)", "note": "C₄H₁₁O₃Si* → C₄H₉* + H₂O₃Si*. No value is given, since a reaction is crossed far faster than any lasts, so that the rate would rest on what happens next. Its cell is the wider one. In C₄H₁₁O₃Si* → C₄H₉* + H₂O₃Si* nothing was followed to the gas. Its products lie where the path ended, which may be far above their lowest places. So the molecule may decompose nearly as fast as it crosses that top. "}, {"member": "bare Ru(0001)", "note": "2 SiC₄H₁₁O₃* → SiC₄H₁₂O₃* + C₄H₉ + SiHO₃*. No value is given, since a reaction is crossed far faster than any lasts, so that the rate would rest on what happens next. Its cell is the wider one. In 2 SiC₄H₁₁O₃* → SiC₄H₁₂O₃* + C₄H₉ + SiHO₃* nothing was followed to the gas. Its products lie where the path ended, which may be far above their lowest places. So the molecule may decompose nearly as fast as it crosses that top. "}, {"member": "bare TiN(100)", "note": "2 SiC₄H₁₁O₃* → SiC₄H₁₂O₃* + C₄H₁₀ + SiO₃*. Bonds other than its own changed too, and the energies include that. No value is given, since a reaction is crossed far faster than any lasts, so that the rate would rest on what happens next. Its cell is the wider one. In 2 SiC₄H₁₁O₃* → SiC₄H₁₂O₃* + C₄H₁₀ + SiO₃* nothing was followed to the gas. Its products lie where the path ended, which may be far above their lowest places. So the molecule may decompose nearly as fast as it crosses that top."}, {"member": "bare W(110)", "note": "2 SiC₄H₁₁O₃* → SiC₄H₁₀O₃* + C₄H₁₀ + SiH₂O₃*. Bonds other than its own changed too, and the energies include that. In r²SCAN+rVV10 that rate is 10^-7.6 s⁻¹. Its cell is the wider one. In 2 SiC₄H₁₁O₃* → SiC₄H₁₀O₃* + C₄H₁₀ + SiH₂O₃* nothing was followed to the gas. Its products lie where the path ended, which may be far above their lowest places. So the molecule may decompose nearly as fast as it crosses that top.", "r²SCAN+rVV10": 2.14, "rev-vdW-DF2": 2.04, "optB88-vdW": 2.18}, {"member": "methylated amorphous SiO₂ (a model of SiOCH), with 2.8 Si–CH₃ and 1.4 OH per nm²", "note": "C₄H₁₁O₃Si* + H* → C₄H₁₀ + H₂O₃Si*. In r²SCAN+rVV10 that rate is 10^-10.3 s⁻¹.", "r²SCAN+rVV10": 2.43, "rev-vdW-DF2": 2.44, "optB88-vdW": 2.51, "ωB97M-V": 2.56}]}]}